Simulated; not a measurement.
{"formula": "Sc6Pd7Al16", "space_group": "Fm-3m", "property": "electron–phonon coupling and superconductivity", "method": {"name": "An attempt at harmonic phonons and their coupling to the electrons by linear response in r²SCAN, without spin–orbit coupling, and then at the isotropic Eliashberg equations, with an assumed μ* of 0.13, the conventional value (arXiv:cond-mat/9604124), which we take at the phonons' root mean square energy", "program": "dft", "known_error": "In our tests on 39 superconductors it gave 0.3 to 5.5 times the measured transition temperature, and typically 1.3 times, on 20 its λ was typically 1.5 times the value inferred from experiment, and a few metals that hardly superconduct, or don't, got transitions of up to 12 K."}, "notes": ["The DFT code relaxed the crystal again in r²SCAN, where its volume is the same. Linear response gave its harmonic phonons and their coupling to the electrons, on a mesh that stands for a supercell 12 Å wide. The electrons' smearing of 0.4 eV, with which the phonons were calculated, can hide a weak charge-density wave. For the sums over the Fermi surface, the phonons and their coupling were interpolated onto a much denser mesh.", "Spin fluctuations are left out, and if they are strong here they would lower the transition, or remove it."], "caution": "The crystal's structure or ground state is in some doubt; see the notes after the results.", "values": {"electron_phonon_coupling_lambda": null, "superconducting_temperature_K": null}, "structure": {"cell": {"a": 12.408}, "sites": [["Sc", "24e", 0.308, 0, 0], ["Pd", "4a", 0, 0, 0], ["Pd", "24d", 0, 0.25, 0.25], ["Al", "32f", 0.1202, 0.1202, 0.1202], ["Al", "32f", 0.3327, 0.3327, 0.3327]], "relaxed_in": "r²SCAN", "starting_structure": "a calculated one from the Materials Project"}, "ground_state": {"method": "r²SCAN", "program": "dft", "energy_above_hull_meV_per_atom": 6, "magnetic_order": "ferromagnetic", "kind_of_order_is_decided_in_this_method": false}, "notes_on_the_results": {"notes": ["No value is given. The ground state has moments, which a run in PBEsol didn't keep, and this calculation is of the crystal without them.", "Its Fermi surface has features that are too fine for the mesh. There were 2 runs, in which the phonons' mesh, the k-points and the Fermi surface's mesh stood for supercells of the following widths. At 12, 37 and 99 Å, the Fermi surface wasn't well resolved, and λ was 0.42. At 12, 37 and 149 Å, the Fermi surface wasn't well resolved, and λ was 0.40. No larger mesh was tried, by our limits on a calculation's memory and time. The run's numbers follow all the same. They may be far off.", "Coupling: λ = 0.40, with 0.65 states per eV per atom at r²SCAN's Fermi level. The density of states is averaged over much less than 0.1 eV, and a mean over that range differs from it. The phonons that couple have a logarithmic mean of 17.5 meV and a root mean square of 22.0 meV, so λ⟨ω²⟩ = 194 meV². That product goes inversely as the mass of the atoms that move, so it weighs light atoms most, and compares the strength of scattering only between crystals of like masses. The highest phonon is 46.5 meV.", "Phonons under 17.1 meV give half of λ. By wavevector, the 47% of the zone that couples most strongly gives half. The three lowest of the 87 branches give 14%. By the atoms that move, Sc gives 0.10, Pd gives 0.15 and Al gives 0.15.", "Transition: the isotropic Eliashberg equations give 0.33 K with an assumed repulsion of μ* = 0.13 at the phonons' root mean square energy, 0.77 K with 0.10 and 0.11 K with 0.16. McMillan's formula gives 0.39 K, and Allen and Dynes's 0.39 K.", "The anisotropic equations, which let the gap vary over the Fermi surface as it can in a clean crystal, and follow the density of states away from the Fermi level, give 0.43 K. At a quarter of that temperature, the middle 90% of the states at the Fermi level have gaps of 0.052 to 0.077 meV, a spread of 39% of their mean. With a transition under 1 K, that spread is unsure, and isn't among the values.", "The coupling makes the electrons 1 + λ = 1.40 times as heavy, and with that their heat capacity over the temperature is γ = 62.20 mJ/(mol K²) per formula unit. The bands alone give a plasma energy of E = 2.5 eV and a Fermi speed of v = 0.25 × 10⁶ m/s, in the mean over directions. Without defects, the London penetration depth is then ħc√(1 + λ)/E = 93 nm. Mitrović's fit gives a superconducting gap of Δ = 0.0496 meV for the isotropic transition, and so a coherence length of ħv/(πΔ(1 + λ)) = 747 nm.", "With an eighth of the points on the mesh for the Fermi surface, λ comes out 12% higher, and the transition 0.4 K higher. The density of states on the mesh for the Fermi surface is 28% below the converged one, so λ is probably about as much too low. The figure that is given for the states at the Fermi level is the converged one, and not the mesh's. These numbers are from the run at 12, 37 and 149 Å. At q = (0.5, 0.5, 0.5) in the reciprocal axes of the cell that is given, where a distortion would double the primitive cell, the phonons are merely interpolated, so an instability there could be missed.", "The remaining notes are on the crystal's structure and ground state.", "The magnetic order is undecided, since the lowest states are too close to rank with confidence. DFT often gives a metal weak moments that the real one lacks, so this one's may not be real."]}, "run_times": {"this_property": ["r²SCAN single point (29 atoms, 3×3×3 k-mesh): 10 s on 4 vCPUs (AMD EPYC).", "r²SCAN single point (29 atoms, 6×6×6 k-mesh): 8 s on 16 vCPUs (AMD EPYC).", "r²SCAN relaxation (29 atoms, 5×5×5 k-mesh, 5 steps): 10 s on 16 vCPUs (AMD EPYC).", "r²SCAN DFPT electron–phonon coupling with its ground state, Boltzmann resistivity and Eliashberg equations, 2 runs (29 atoms, 108 k-points, 4-point q-mesh): 2.8 h (2,048-point fine k- and q-mesh) and 5.2 h (6,912-point fine k- and q-mesh) on 60 vCPUs.", "Together these used 479 vCPU-hours."]}}